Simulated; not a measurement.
{"formula": "HoMn2Ge2", "space_group": "I4/mmm", "property": "surface energy and work function", "of": {"face": "(0 0 1)", "termination": "half a plane of Ho, with Ge at 1.26 Å and 2 Mn at 2.75 Å beneath it as cut"}, "method": {"name": "r²SCAN on a slab", "program": "our DFT code", "known_error": "In our r²SCAN tests on four faces of Fe and Ni, work functions were 0.25 to 1.0 eV too low, and Fe's mean surface energy matched measurement; other magnets' are untested."}, "notes": ["The slab was started in the crystal's magnetic order, and no other was tried at the face.", "The surface stress is rough: in our test on one face of a metal, it went from 0.8 to 1.9 N/m with the mesh and the thickness.", "The moments are sizes, for each element's outermost atoms, however deep those lie. Each is within a sphere whose radius is about 0.4 of its atom's shortest bond, so a change in that bond at the face changes the value by that alone.", "The cut leaves half of one plane on each side, and a face that ends in a whole plane can have very different values.", "The cut breaks 24.3 Ho–Ge (3.13 Å), 24.3 Ho–Mn (3.41 Å) and 6.1 Ge–Ge (2.51 Å) bonds per nm², for the two new faces together.", "The slab is bare and stoichiometric. A learned potential (PET-OMat) chose its cut and starting positions, from which r²SCAN relaxed it. A reconstruction may have been missed, and no other thickness was tried.", "The remaining notes are on the crystal's structure and ground state.", "Ho is calculated as trivalent, with its 4f electrons held in the core, so their moment and levels are left out. Its PAW file is pslibrary's, regenerated with an added f projector that was set by agreement with VASP.", "r²SCAN can give a metal moments that are too large, or that the real one lacks, and can choose the wrong order.", "r²SCAN's large moments on Mn made several metals' volumes over 5% too large in our tests."], "caution": "The crystal's structure or ground state is in some doubt; see the notes after the results.", "structure": {"cell": {"a": 4.055, "c": 10.857}, "sites": [["Ho", "2a", 0, 0, 0], ["Mn", "4d", 0, 0.5, 0.25], ["Ge", "4e", 0, 0, 0.3849]], "relaxed_in": "r²SCAN", "starting_structure": "a calculated one from the Materials Project", "slab": {"atoms": 40, "thickness_A": 21.7, "surface_cell": {"a": 4.06, "b": 8.11, "gamma": 90.0}}}, "values": {"surface_energy_J_per_m2": 1.23, "work_function_eV": 3.23, "tensile_surface_stress_averaged_over_directions_N_per_m": 0.3, "outer_atoms_move_out_from_slab_middle_A": {"Ho": -0.42}, "moment_within_spheres_of_topmost_atoms_μB": {"Mn": {"least": 3.42, "greatest": 3.77}}, "their_moment_within_spheres_in_the_crystal_μB": {"Mn": 3.49}}, "ground_state": {"method": "r²SCAN", "program": "our DFT code", "energy_above_hull_meV_per_atom": 0, "magnetic_order_without_4f_moments": "antiferromagnetic"}, "notes_on_the_results": {"notes": ["Another cut of this face gives 1.49 J/m², as the mean of its two sides.", "The remaining notes are on the crystal's structure and ground state.", "In its magnetic order, a distortion shifts atoms by up to 0.03 Å, which is averaged out in the structure that is given."]}, "run_times": {"this_property": ["The learned potential PET-OMat, first guess at the structure, which DFT may not use (20 atoms): 11 s on 4 vCPUs (Intel Xeon).", "The learned potential PET-OMat, screening and relaxations of candidate slabs, 4 runs: from 31 s (at most 96 atoms, 1 face) to 2.4 min (at most 96 atoms, 6 faces) on 16 vCPUs, summing to 4.2 min.", "Our DFT code, r²SCAN relaxation in a fixed cell, 4 runs (spin-polarised, cell with vacuum, 5 steps): from 64 s (20 atoms, 81 k-points) to 7.5 min (80 atoms, 18 k-points) on 16 vCPUs (AMD EPYC), summing to 14 min.", "Our DFT code, r²SCAN single point, 8 runs (spin-polarised): from 45 s (20 atoms, 588 k-points) to 4.4 min (80 atoms, 28 k-points, cell with vacuum) on 16 vCPUs (AMD EPYC), summing to 18 min.", "Together these used 9.8 vCPU-hours.", "These runs were for 4 cuts of its faces together."]}}